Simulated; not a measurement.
{"formula": "LiCrAs2O7", "space_group": "C2", "property": "band gap", "method": {"name": "HSE06, without phonons or spin–orbit coupling", "program": "dft", "known_error": "In our tests on 44 magnetic insulators of 3d metals, HSE06 missed the measured gap, mostly an edge of absorption, by 0.7 eV on average, and was usually too wide."}, "notes": ["Whether the gap is direct is judged in the zone of the magnetic cell, which is twice as large as the crystal's primitive cell and folds its bands.", "Excitations within a partly filled d shell can absorb light far below this gap.", "The remaining notes are on the crystal's structure and ground state.", "r²SCAN+U can choose the wrong magnetic order, or give one to a crystal that really has none."], "values": {"band_gap_eV": 4.76, "gap_type": "indirect", "least_direct_gap_eV": 4.8, "sizes_of_the_largest_moments_within_atomic_spheres_μB": {"Cr": 2.44}}, "structure": {"cell": {"a": 6.655, "b": 8.227, "c": 4.714, "beta": 103.89}, "sites": [["Li", "2a", 0, 0, 0], ["Cr", "2a", 0, 0.6269, 0], ["As", "4c", 0.2151, 0.2843, 0.4077], ["O", "2b", 0, 0.1974, 0.5], ["O", "4c", 0.1079, 0.806, 0.2727], ["O", "4c", 0.1645, 0.4677, 0.2654], ["O", "4c", 0.2491, 0.6411, 0.8302]], "relaxed_in": "r²SCAN+U (U = 1 eV on Cr)", "starting_structure": "a calculated one from the Open Quantum Materials Database"}, "ground_state": {"method": "r²SCAN+U", "program": "dft", "energy_above_hull_meV_per_atom": 0, "band_gap_eV": 3.22, "magnetic_order": "antiferromagnetic"}, "run_times": {"this_property": ["HSE06 single point with band energies (22 atoms, 30 k-points, bands at 5 k-points, spin-polarised): 41 s on 16 vCPUs (AMD EPYC)."]}}